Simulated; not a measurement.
{"material": "amorphous As₃₅Si₁₄Te₅₁", "family": "selector and phase-change alloys", "design": {"base": "Te", "second": "As", "second_percent": 35, "third": "Si", "third_percent": 14, "fourth": null, "fourth_percent": 0}, "nominal_atomic_percent": {"As": 35.0, "Si": 14.0, "Te": 51.0}, "method": "One cell of this glass, which learned potentials quenched from the melt and DFT then relaxed. One cell's values scatter about the glass's. The melts were cooled under a load, which was chosen to bring six trial glasses near their measured densities. So fast a quench leaves more disorder than a real glass has, and the composition may really crystallise or unmix. VASP then calculated the cells in r²SCAN+rVV10 at one k-point, without spin. A cell counts as relaxed if no force is over 0.15 eV/Å. A learned potential proposes how the ions follow a strain or a field, and directions in which it slides are pinned. That can leave one cell's modulus a fifth too high. The moduli are Voigt's averages, an upper bound. Neighbours are counted within 0.4 Å of the sum of their covalent radii but not across four-membered rings, and their means are over the atoms. The mean bond length averages each kind of bond's median. The formation energy is from the elements' crystals and molecules, whose runs had their own cutoff and k-meshes, with no correction. The electrons' responses are plain r²SCAN's. The spectrum is of independent electrons on a finer mesh, with the empty bands raised by HSE06's shift. Tauc's line is fitted where α is 100,000 to 400,000 per cm. The index is at 1550 nm, from that spectrum alone. The index leaves out the defects' absorption, below the Tauc gap or under 0.25 eV in r²SCAN. A nearly gapless cell's index can be a fifth from the others'.", "check_against_measurements": {"summary": "Against measurements on chalcogenide films and glasses, this method's mean error, and its root-mean-square error in a change, were: density 3% low and 4% (32 cases, and 1 with no value); Young's modulus 14% low and 20% (32 cases); index 7% high and 11% (18 cases); dielectric constant κ 4% high and 24% (8 cases, and 2 with no value); Tauc gap 22% low and 29% (27 cases). Over amorphous materials of all sorts, they were 1% high and 2% for 50 bond lengths, and 1% high and 13% for 53 coordination numbers. Between like materials the Tauc gap did no better than predicting no change. There were too few cases to judge dielectric constant κ. No formation energy or thermal conductivity was compared.", "properties": {"density": {"bar": "met", "least_change_taken_as_resolved": "10%"}, "Young's modulus": {"bar": "missed, with an error in a change of 20%, against a bar of 13% and 44% for predicting no change", "least_change_taken_as_resolved": "22%"}, "refractive index": {"bar": "missed, with an error in a change of 11%, against a bar of 3.5% and 22% for predicting no change", "least_change_taken_as_resolved": "13%"}, "mean bond length": {"bar": "missed, with an error in a change of 2.7% among films, against a bar of 2% and 22% for predicting no change", "least_change_taken_as_resolved": "4%"}, "mean coordination number": {"bar": "missed, with an error in a change of 13% (15% among films), against a bar of 10% and 69% for predicting no change", "least_change_taken_as_resolved": "17%"}}, "failed": {"Tauc gap, between like materials": "an error in a change of 29%, against a bar of 9% and 24% for predicting no change"}}, "atoms_in_the_cell": {"As": 34, "Si": 14, "Te": 50}, "density_g_per_cm3": 4.824, "youngs_modulus_gpa": 15.912, "mean_coordination": 2.673, "mean_bond_length_angstrom": 2.567, "formation_energy_ev_per_atom": 0.069, "refractive_index": 3.502, "tauc_gap_ev": 0.984, "bulk_modulus_gpa": 13.698, "shear_modulus_gpa": 6.09, "hse06_gap_between_levels_at_gamma_ev": 1.092, "failures": ["It gave no response to a field. The electrons didn't reach self-consistency."], "structure_from_the_learned_potential": {"cubic_cell_side_angstrom": 14.509, "positions_angstrom": {"As": [[0.754, 5.905, 7.077], [0.326, 1.583, 4.073], [13.054, 4.751, 7.278], [0.325, 6.967, 4.879], [4.359, 8.87, 0.348], [4.176, 5.411, 12.834], [7.51, 3.61, 8.064], [8.577, 9.062, 4.444], [5.76, 5.426, 4.741], [1.883, 0.528, 11.235], [7.325, 14.419, 1.539], [7.982, 1.173, 7.698], [7.226, 3.108, 10.517], [9.907, 12.62, 4.622], [12.922, 8.409, 5.693], [9.947, 4.124, 7.8], [3.646, 8.944, 8.11], [0.221, 6.422, 13.21], [1.906, 4.549, 13.297], [12.279, 13.408, 9.937], [11.06, 1.046, 10.279], [10.425, 4.152, 10.247], [4.577, 3.566, 3.571], [10.816, 10.034, 10.093], [4.167, 5.19, 10.384], [3.517, 11.164, 7.013], [10.043, 12.39, 9.995], [13.174, 5.176, 4.307], [5.902, 3.464, 1.446], [14.255, 1.294, 12.224], [0.198, 6.57, 1.209], [12.726, 0.293, 3.477], [6.706, 5.774, 1.743], [12.872, 4.497, 10.148]], "Si": [[11.813, 7.091, 4.077], [2.048, 11.742, 1.482], [4.861, 2.91, 10.504], [7.768, 2.18, 2.21], [0.45, 12.468, 4.908], [13.195, 2.102, 10.212], [9.822, 12.217, 12.351], [13.084, 13.669, 12.188], [9.598, 9.463, 2.303], [4.557, 6.839, 1.548], [4.032, 7.788, 12.756], [4.223, 9.741, 10.286], [12.3, 6.96, 7.512], [1.891, 2.084, 9.474]], "Te": [[12.669, 4.843, 13.027], [1.67, 10.306, 5.384], [14.256, 12.06, 2.511], [9.659, 6.604, 10.69], [6.85, 12.624, 7.295], [6.08, 8.493, 11.43], [14.363, 11.645, 12.977], [13.346, 4.419, 1.715], [11.21, 10.141, 12.735], [13.522, 7.762, 9.57], [11.814, 8.249, 1.854], [7.537, 10.197, 8.483], [7.487, 0.503, 10.212], [13.293, 1.059, 0.902], [4.284, 7.467, 3.942], [1.965, 14.453, 5.341], [10.012, 2.93, 1.381], [7.559, 0.447, 13.473], [10.957, 14.185, 13.487], [8.663, 3.405, 13.46], [2.33, 12.825, 13.746], [7.41, 12.101, 13.021], [10.084, 11.952, 2.076], [11.345, 2.413, 4.295], [5.468, 1.565, 4.942], [7.862, 9.082, 0.557], [1.901, 9.234, 1.223], [10.439, 10.375, 5.814], [9.69, 7.014, 7.875], [2.513, 5.172, 1.432], [4.487, 12.254, 10.391], [4.117, 1.611, 8.479], [14.445, 1.359, 8.113], [9.41, 6.542, 4.604], [2.164, 8.895, 11.503], [8.267, 2.098, 4.678], [2.105, 3.981, 5.907], [1.415, 1.232, 1.711], [2.116, 12.255, 8.954], [1.599, 4.535, 10.204], [6.003, 8.292, 7.221], [10.688, 1.296, 7.679], [3.9, 1.678, 12.532], [12.87, 12.979, 6.117], [13.167, 10.442, 8.999], [4.692, 14.44, 1.369], [4.356, 5.212, 6.943], [7.248, 12.315, 4.612], [4.064, 12.202, 2.908], [8.126, 6.282, 14.104]]}}, "structure_relaxed_by_dft": {"cubic_cell_side_angstrom": 14.749, "positions_angstrom": {"As": [[0.632, 6.168, 7.165], [0.599, 1.504, 3.948], [13.12, 5.037, 7.213], [14.686, 7.376, 5.099], [4.397, 8.823, 0.241], [4.363, 5.374, 12.923], [7.608, 3.528, 8.225], [8.565, 9.656, 4.811], [5.625, 5.817, 4.835], [2.036, 0.483, 11.242], [7.411, 0.062, 1.526], [8.224, 1.1, 7.852], [7.32, 3.051, 10.683], [9.841, 13.144, 4.843], [12.871, 8.786, 6.182], [10.036, 4.229, 8.04], [3.65, 9.133, 8.077], [0.377, 6.292, 13.376], [2.094, 4.449, 13.295], [12.617, 13.502, 9.999], [11.381, 0.858, 10.414], [10.535, 3.916, 10.464], [4.742, 3.728, 3.735], [11.038, 10.135, 10.006], [4.308, 5.22, 10.45], [3.578, 11.323, 6.871], [10.395, 12.534, 10.184], [12.987, 5.571, 4.744], [6.047, 3.615, 1.586], [14.676, 1.172, 12.36], [0.374, 6.214, 1.139], [13.106, 0.307, 3.548], [6.725, 5.976, 1.942], [12.986, 4.364, 10.504]], "Si": [[11.602, 7.486, 4.638], [2.224, 11.801, 1.313], [4.96, 2.902, 10.534], [7.982, 2.334, 2.213], [0.526, 12.651, 4.742], [13.488, 1.999, 10.42], [10.205, 12.199, 12.542], [13.589, 13.735, 12.206], [9.64, 9.841, 2.656], [4.504, 6.874, 1.579], [4.167, 7.754, 12.866], [4.284, 9.814, 10.31], [12.328, 7.178, 7.886], [1.977, 2.132, 9.579]], "Te": [[13.034, 4.721, 13.107], [1.348, 10.488, 5.743], [14.657, 12.209, 2.314], [9.723, 6.262, 11.215], [6.695, 12.746, 7.593], [6.16, 8.617, 11.526], [0.469, 11.808, 12.479], [13.618, 4.233, 2.234], [10.755, 9.723, 12.597], [13.639, 7.692, 9.984], [11.76, 8.421, 2.307], [7.543, 10.269, 8.528], [7.657, 0.462, 10.329], [13.556, 1.761, 0.801], [3.944, 7.641, 3.889], [2.19, 14.502, 5.117], [10.086, 3.266, 1.205], [7.898, 0.43, 13.715], [11.675, 13.809, 13.861], [8.578, 3.874, 13.666], [2.59, 12.97, 13.871], [7.786, 12.427, 13.205], [10.231, 12.308, 2.368], [11.792, 2.424, 4.399], [5.881, 1.945, 5.201], [7.716, 9.447, 1.089], [1.957, 9.292, 1.107], [10.501, 10.955, 6.086], [9.744, 7.032, 8.478], [2.708, 4.94, 1.217], [4.496, 12.329, 10.508], [4.149, 1.762, 8.432], [14.717, 1.51, 8.238], [9.174, 7.084, 5.098], [2.294, 8.767, 11.526], [8.645, 2.216, 4.649], [1.898, 4.263, 5.865], [1.42, 1.174, 1.466], [2.278, 12.412, 8.883], [1.761, 4.629, 10.234], [5.996, 8.361, 7.262], [10.954, 1.392, 7.863], [4.102, 1.567, 12.541], [13.171, 13.502, 5.82], [13.604, 10.433, 9.538], [4.754, 0.062, 1.752], [4.202, 5.34, 6.959], [7.202, 12.788, 4.873], [4.372, 12.155, 2.583], [8.046, 6.804, 14.586]]}}, "run_times": ["melt and quench on a learned NEP in LAMMPS, and an anneal on PET-MAD-S 1.6, 6 runs (98 to 102 atoms): 984 to 1,460 s each on 4 vCPUs (AMD EPYC).", "r²SCAN+rVV10 relaxation in VASP, 6 runs (98 to 102 atoms): 393 to 2,554 s each on 16 vCPUs (AMD EPYC, Intel Xeon).", "r²SCAN response to a field in VASP, with no result, 3 runs: 88 to 6,039 s each on 16 vCPUs (AMD EPYC, Intel Xeon).", "r²SCAN+rVV10 elastic constants in VASP, 6 runs (98 to 102 atoms): 950 to 1,432 s each on 16 vCPUs (AMD EPYC, Intel Xeon).", "HSE06 levels in VASP, 4 runs (98 to 102 atoms): 189 to 224 s each on 16 vCPUs (AMD EPYC, Intel Xeon).", "r²SCAN optical spectrum in VASP, 4 runs (98 to 102 atoms): 444 to 583 s each on 16 vCPUs (AMD EPYC, Intel Xeon).", "r²SCAN response to a field in VASP (102 atoms): 1,365 s on 16 vCPUs (Intel Xeon).", "r²SCAN+rVV10 force constants in VASP (102 atoms): 1,026 s on 16 vCPUs (Intel Xeon)."]}